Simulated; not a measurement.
{"formula": "MgAl2SiN4", "space_group": "I-42m", "property": "self-trapping of a carrier as a small polaron", "of": {"carrier": "electron"}, "method": {"name": "r²SCAN supercell at one k-point, searched from several distortions in PBEsol, with the carrier's self-interaction avoided by taking its energy from an orbital of the distorted, neutral cell and its forces from a run with a twentieth of it", "program": "VASP 6.6.1, with our DFT code for the permittivities", "known_error": "In 34 cases in oxides and halides, of which only three were free holes, it agreed with measurement on whether a carrier traps itself."}, "notes": ["A starting distortion around a single atom was calculated for Al, Mg and Si, and for no other element.", "The remaining notes are on the crystal's structure and ground state.", "The gap in r²SCAN is typically 20 to 30% too narrow, by our tests."], "structure": {"cell": {"a": 4.466, "c": 8.417}, "sites": [["Mg", "2a", 0, 0, 0], ["Al", "4d", 0, 0.5, 0.25], ["Si", "2b", 0, 0, 0.5], ["N", "8i", 0.2211, 0.2211, 0.3737]], "relaxed_in": "r²SCAN", "starting_structure": "a calculated one from the Alexandria database"}, "values": {"trapping_energy_eV": 0.0}, "ground_state": {"method": "r²SCAN", "program": "our DFT code", "energy_above_hull_meV_per_atom": 43, "magnetic_order": "none"}, "notes_on_the_results": {"notes": ["The supercell has 80 atoms, and its images lie 9.5 Å apart. In that cell, at one mean-value k-point, away from Γ, VASP relaxed four starting distortions with PBEsol, in which none bound the electron, and then the likeliest of them with r²SCAN. In r²SCAN, at that k-point, the undistorted cell's lowest empty orbital is 34% on Al, 34% on N, 22% on Mg and 11% on Si, counting only what lies within spheres about the atoms, which would miss much of it if it is s-like.", "No self-trapped electron was found. From the likeliest starting structure it spread too far to count as localised in both functionals, even when the forces that it exerts on the atoms were artificially increased. So the trapping energy is given as 0. A large polaron, wider than the cell, isn't ruled out."]}, "run_times": {"this_property": ["Our DFT code, r²SCAN single point (8 atoms, 5×5×5 k-mesh): 6 s on 4 vCPUs (AMD EPYC).", "Our DFT code, r²SCAN DFPT Γ-point phonons, permittivity and Born charges with their ground state (8 atoms, 5×5×5 k-mesh, further k-points of its own for the field's response): 16 s on 4 vCPUs (Intel Xeon 6975P-C)."]}}